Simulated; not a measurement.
{"formula": "MgNb2O6", "space_group": "Pbcn", "property": "barrier to an ion's migration", "of": {"ion": "Mg", "charge": 2, "mechanism": "vacancy", "path": "the easiest"}, "method": {"name": "r²SCAN in a supercell, on paths from nudged elastic bands in the learned potential PET-MAD", "program": "The DFT code, with UPET 0.3.1 and ASE 3.30 for the paths", "known_error": "For doubly charged ions in crystals without moments we have compared only four barriers with measurements, which plain r²SCAN missed by 0.1 to 0.3 eV, three of them too low."}, "notes": ["The barrier is the least energy, above the lowest form of one isolated vacancy, at which the hops that were found join into an endless path. The energy to make the vacancy, its binding to other defects, and zero-point motion are left out.", "The supercell has 72 atoms and repeats every 7.6 Å, with the crystal's lattice held. The vacancy is made by removing Mg²⁺, against a uniform background charge, so no polaron goes with it.", "The potential's own figures and the size corrections come from structures that the learned potential PET-MAD relaxed and DFT didn't. The potential was trained on r²SCAN, and has no notion of charge.", "Each energy has its own size correction, for the strain between the defect and its periodic copies, which the potential finds in a cell of 288 atoms. By a sum over point charges, the charge's interaction with its copies makes the barrier too high by about 1.9 eV divided by the static permittivity, which wasn't calculated.", "The search follows a limited number of forms and hops, and can miss a lower path.", "Fixed settings of the search for hops, unless a run says otherwise: BFGS relaxes the defect's forms to 0.015 eV/Å or for 150 steps, whichever comes first. Each hop is first relaxed halfway along, in up to 5 of the roomiest ways past the atoms in between. Only hops that may bear on a barrier, and a few more, get a band, by one of those ways. Another way gets one only if its middle lies below that band's top, so a lower way can be missed. A band starts with 5 to 9 images between its ends, and has springs of 1 eV/Å² and the improved tangent. FIRE moves it to 0.3 eV/Å or for 25 steps, and then, with its top image climbing and looser limits for the others, to 0.04 eV/Å or for 80 steps. A band that passes a resting place is split there. A top image that hasn't settled is then moved on its own, by BFGS. A hop is given up if its ends relax to other places, if over 0.12 eV/Å is left on its top image, or if an atom jumps over 2.2 Å between images. In a larger cell BFGS relaxes each form and saddle to 0.01 eV/Å or for 110 steps, with a saddle kept from moving along its band. Any band still running 120 minutes into the search is stopped, and so is any relaxation at 180 minutes.", "Fixed settings of DFT's correction of a hop: it takes up to 10 quasi-Newton steps, which start from the potential's force constants and move no atom over 0.2 Å. They end once the next is predicted to change the energy by under 0.02 eV, or 0.06 after the last that is allowed, and that change is added. A saddle whose first forces reach 0.15 eV/Å (rms) is also tested by a step off it, if any step is left.", "The remaining notes are on the crystal's structure and ground state.", "In a wide-gap oxide of Ti, V, Nb, Ta, Mo or W, the gap in r²SCAN is typically 0 to 15% below the measured edge of absorption, by our tests."], "values": {"barrier_eV": 1.71, "path_crosses_the_crystal": "along c", "hops_calculated_in_DFT": [{"between": "two Mg sites", "length_Å": 3.15, "direction": "in the bc plane", "saddle_above_the_lowest_form_eV": 1.71}], "neighbours_of_the_moving_ion": {"at_the_limiting_saddle": "2 O at 1.81 Å", "nearest_other_atom_there": "O at 2.20 Å", "nearest_O_there_had_they_not_moved": "1.38 Å", "nearest_O_when_it_is_on_its_lattice_site": "6 at 2.07 to 2.12 Å"}, "size_correction_in_the_barrier_eV": -0.15, "by_the_learned_potential_alone": {"barrier_eV": 1.66, "energies_along_the_limiting_hop_without_size_correction_eV": [0.0, 0.46, 1.35, 1.81, 1.41, 0.5, 0.0], "limiting_hop_bows_by_Å": 0.1}}, "structure": {"cell": {"a": 14.218, "b": 5.716, "c": 5.028}, "sites": [["Mg", "4c", 0, 0.1655, 0.25], ["Nb", "8d", 0.1597, 0.3161, 0.748], ["O", "8d", 0.0793, 0.1154, 0.5904], ["O", "8d", 0.0958, 0.3948, 0.0714], ["O", "8d", 0.2444, 0.375, 0.4202]], "relaxed_in": "r²SCAN", "starting_structure": "a measured one from the Crystallography Open Database"}, "ground_state": {"method": "r²SCAN", "program": "dft", "energy_above_hull_meV_per_atom": 0, "magnetic_order": "none"}, "notes_on_the_results": {"notes": ["On the potential's vacancy and saddle, r²SCAN found forces of 0.11 eV/Å (rms). Relaxing them in r²SCAN moved atoms by up to 0.05 Å. That took 1 step for the vacancy and 1 step for the saddle.", "Of 3 candidate hops, the potential has a finished band for each. With no correction for the cell's size, it has the limiting hop's top at 1.81 eV. The lowest hops that this calculation left to the potential are one of 4.58 Å in the bc plane, with its top at 3.11 eV; one of 5.03 Å along c, at 3.13 eV.", "By the potential alone, on structures that it relaxed and with its size corrections, joining hops into one network in the bc plane takes 1.0 eV more than its own easiest path.", "No barrier is given for all three directions, since Mg's sites don't join up in all three directions by hops of up to 5.1 Å, the longest that the search follows.", "In the supercell the potential has 1.81 eV for the saddle that limits its own easiest path, and on the same structures, with no atom moved, a second potential, PET-OMat, has 2.03 eV."]}, "run_times": {"this_property": ["The learned potential PET-MAD, relaxations and nudged elastic bands for a vacancy's hops, then single points of the smaller cell in PET-OMat (71 atoms, at least 3 paths, minima and saddles relaxed again with 287 atoms): 3.0 min on 16 vCPUs (Intel Xeon).", "The learned potential PET-MAD, finite-difference Hessian to precondition DFT's steps, 2 runs (71 atoms): 53 to 60 s each on 4 vCPUs (AMD EPYC).", "r²SCAN single point, 4 runs (71 atoms, 1 k-point, charged cell): 15 to 19 s each on 4 vCPUs (AMD EPYC), summing to 67 s.", "Together these used 60 vCPU-minutes."]}}